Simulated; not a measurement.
{"formula": "Sc5MgAu6", "space_group": "Immm", "property": "relaxed structure and formation energy", "method": {"name": "r²SCAN", "program": "our DFT code", "known_error": "On alloys and other crystals with few anions or none in our tests, it missed measured formation enthalpies by 0.05 eV per atom and volumes by 1.5% on average. Its competing phases and elements may have used any of our builds. Put on one zero, their energies agreed within 0.13 meV per atom in nine of ten, but about one magnetic run in fifty ended in another state."}, "notes": ["A learned potential took the relaxation's first steps, and DFT finished it. No distortion of lower symmetry was looked for, except any that an order of spins or orbitals brings, so the crystal may be unstable against one.", "The values with spin–orbit coupling rest on a further run, with no atom moved. All the others leave it out. In our tests on six compounds, our DFT code and VASP differed by 0.01 eV per atom on average in the coupling's effect on the formation energy.", "The hull is built from a list of measured and predicted phases of these elements, in the same method. Most of those were relaxed by a learned potential and then loosely by DFT, which in a few left the potential's cell as it was.", "In our tests the cohesive energies of 22 transition metals missed by 0.4 eV per atom on average, and a compound carries its elements' errors in proportion.", "The states at the Fermi level are averaged over about 0.1 eV.", "A label such as Sc1 counts that element's sites, in the structure's order.", "The formation energy is relative to hcp Sc (ferromagnetic in r²SCAN, unlike the real metal; the moments lower that metal by about 40 meV per Sc atom), hcp Mg and fcc Au.", "Our list of phases has no other structure of this formula, so none was compared."], "values": {"formation_energy_eV_per_atom": -0.829, "energy_above_hull_meV_per_atom": 7, "cohesive_energy_eV_per_atom": 4.36, "band_gap_eV": 0.0, "states_at_fermi_level_per_eV_per_atom": 0.54, "unenhanced_sommerfeld_coefficient_mJ_per_K2_per_mol_of_atoms": 1.27, "density_g_per_cm3": 10.35, "volume_Å3_per_atom": 19.13, "magnetic_order": "none", "formation_energy_with_spin_orbit_eV_per_atom": -0.857, "band_gap_with_spin_orbit_eV": 0.0, "states_at_fermi_level_with_spin_orbit_per_eV_per_atom": 0.58, "dimensions_of_bonding": 3, "is_polar": false, "nearest_neighbours_Å": {"Sc–Au": 2.88, "Mg–Au": 2.95}, "neighbours": {"Sc1": "8 Au (4 at 2.88 and 4 at 2.95 Å), 4 Sc at 3.37 Å and 2 Mg at 3.39 Å", "Sc2": "8 Au (4 at 2.89 and 4 at 2.96 Å), 2 Mg at 3.30 Å and 4 Sc (2 at 3.39 and 2 at 3.40 Å)", "Sc3": "8 Au (6 at 2.88 and 2 at 2.90 Å) and 6 Sc (2 at 3.37, 2 at 3.39 and 2 at 3.40 Å)", "Mg": "8 Au (4 at 2.95 and 4 at 3.02 Å) and 6 Sc (4 at 3.30 and 2 at 3.39 Å)", "Au1": "6 Sc (2 at 2.88, 2 at 2.89 and 2 at 2.90 Å), 2 Mg at 2.95 Å and 6 Au (1 at 3.27, 4 at 3.41 and 1 at 3.51 Å)", "Au2": "7 Sc at 2.88 to 2.96 Å, 1 Mg at 3.02 Å and 6 Au at 3.25 to 3.51 Å"}, "lowest_mixture_of_other_formulas": [{"formula": "Sc3MgAu4", "space_group": "R-3m", "share_of_atoms": 0.667, "formation_energy_eV_per_atom": -0.823, "structure_is_from": "Alexandria"}, {"formula": "ScAu", "space_group": "Cmcm", "share_of_atoms": 0.333, "formation_energy_eV_per_atom": -0.86, "structure_is_by_analogy": true}], "energy_above_that_mixture_meV_per_atom": 7}, "structure": {"cell": {"a": 4.747, "b": 6.784, "c": 14.259}, "sites": [["Sc", "2a", 0, 0, 0], ["Sc", "4i", 0, 0, 0.3388], ["Sc", "4j", 0.5, 0, 0.168], ["Mg", "2d", 0.5, 0, 0.5], ["Au", "4h", 0, 0.259, 0.5], ["Au", "8l", 0, 0.2413, 0.1721]], "relaxed_in": "r²SCAN", "before_relaxation": {"source": "a calculated one from the Alexandria database", "space_group": "Immm", "cell": {"a": 4.79, "b": 6.782, "c": 14.399}, "sites": [["Sc", "2a", 0, 0, 0], ["Sc", "4i", 0, 0, 0.3376], ["Sc", "4j", 0.5, 0, 0.1681], ["Mg", "2d", 0.5, 0, 0.5], ["Au", "4h", 0, 0.2571, 0.5], ["Au", "8l", 0, 0.2435, 0.1703]]}}, "notes_on_the_results": {"notes": ["The ScAu in the mixture lies 5 meV per atom below a measured form, which is in space group Pm-3m (COD 1510291).", "The relaxed crystal is itself among the listed phases, one from Alexandria.", "No lower state came from starting with parallel or opposed spins."]}, "run_times": {"relaxation_and_ground_state": ["The learned potential PET-MAD, first guess at the structure, which DFT may not use (12 atoms): 12 s on 4 vCPUs (AMD EPYC).", "Our DFT code, r²SCAN single point, 10 runs (12 atoms): from 11 s (48 k-points, spin-polarised) to 27 s (144 k-points, spin-polarised, light settings) on 4 vCPUs, summing to 2.9 min.", "Our DFT code, r²SCAN single point (12 atoms, 432 k-points): 8 s on 16 vCPUs (Intel Xeon).", "Our DFT code, r²SCAN relaxation (12 atoms, 160 k-points, 5 steps): 24 s on 4 vCPUs (Intel Xeon 6975P-C).", "Our DFT code, r²SCAN relaxation (12 atoms, 432 k-points, 3 steps): 14 s on 16 vCPUs (AMD EPYC).", "Our DFT code, r²SCAN single point with band energies (12 atoms, 192 k-points, bands at 175 k-points): 41 s on 4 vCPUs (Intel Xeon 6975P-C).", "Our DFT code, r²SCAN single point with density of states (12 atoms, 72 k-points, 576-point k-mesh for the density of states): 13 s on 4 vCPUs (AMD EPYC 9R45).", "Our DFT code, r²SCAN+SOC single point with density of states (12 atoms, 72 k-points, 576-point k-mesh for the density of states): 22 s on 16 vCPUs (AMD EPYC).", "Together these used 29 vCPU-minutes."]}}